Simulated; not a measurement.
{"formula": "Ti3NTe", "space_group": "Cmcm", "property": "plasma frequency and Fermi velocity", "method": {"name": "r²SCAN", "program": "The DFT code and BoltzTraP2 26.3.1", "known_error": "In our tests on 28 metals, its plasma frequencies missed the measured ones by 13% in the median and were mostly too high, most of all in the magnets Fe and FeSn, at 1.7 and 2.6 times the measured."}, "notes": ["BoltzTraP2 interpolated the bands from 605 irreducible k-points. The sums over the Fermi surface are at 300 K, without spin–orbit coupling. The plasma frequency is Drude's, unscreened. All electrons are taken to have one mean free path λ, which isn't calculated. Correlations that make electrons heavier are left out.", "These are the figures of the magnetic order that is given, and can change much with that order."], "caution": "The crystal's structure or ground state is in some doubt; see the notes after the results.", "values": {"plasma_frequency_eV": 2.63, "rms_fermi_velocity_1e5_m_per_s": 2.27, "resistivity_times_mean_free_path_1e-16_ohm_m2": 17.6, "lowest_plasma_frequency_eV": 1.72, "highest_plasma_frequency_eV": 3.08, "resistivity_times_mean_free_path_along_best_axis_1e-16_ohm_m2": 12.7, "resistivity_times_mean_free_path_along_worst_axis_1e-16_ohm_m2": 34.8, "spin_polarisation_of_current_percent": 3}, "structure": {"cell": {"a": 3.366, "b": 11.129, "c": 8.025}, "sites": [["Ti", "4c", 0, 0.0379, 0.25], ["Ti", "8f", 0, 0.3861, 0.0495], ["N", "4a", 0, 0, 0], ["Te", "4c", 0, 0.7424, 0.25]], "relaxed_in": "r²SCAN", "starting_structure": "a calculated one from the Alexandria database"}, "ground_state": {"method": "r²SCAN", "program": "dft", "energy_above_hull_meV_per_atom": 120, "magnetic_order": "ferromagnetic", "kind_of_order_is_decided_in_this_method": false}, "notes_on_the_results": {"notes": ["The plasma frequency is 3.08 eV along a, 2.89 along c and 1.72 along b, with a root mean square of 2.63.", "The resistivity times λ is 12.7 × 10⁻¹⁶ Ω m² along a, 15.9 along c and 34.8 along b, with a harmonic mean of 17.6.", "The mean plasma frequency is 1.89 eV for the majority spin and 1.83 eV for the minority spin, which add in squares. In these sums the two spins have 0.31 and 0.47 states per eV and atom, with root-mean-square velocities of 2.59 and 2.03 × 10⁵ m/s. With one relaxation time, the current's spin polarisation is 3%, in favour of the majority spin.", "The remaining notes are on the crystal's structure and ground state.", "The magnetic order is undecided, since the lowest states are too close to rank with confidence. DFT often gives a metal weak moments that the real one lacks, so this one's may not be real."]}, "run_times": {"this_property": ["r²SCAN single point with band energies, 5 runs (10 atoms, 600 k-points, spin-polarised): from 19 s (bands at 605 k-points) to 46 s (bands at 238 k-points) on 16 vCPUs, summing to 2.8 min.", "BoltzTraP2, band interpolation and Boltzmann transport, 3 runs (10 atoms, 12 bands): from 5 s (102 irreducible k-points) to 6 s (238 irreducible k-points) on 4 vCPUs, summing to 16 s.", "Together these used 46 vCPU-minutes."]}}